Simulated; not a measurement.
{"film": "amorphous Ga–Zn oxide (Ga:Zn = 5:1)", "defect": "one H in an oxygen vacancy", "series": "Single H atoms in oxygen vacancies in amorphous Ga–Zn oxide (Ga:Zn = 5:1), from site to site", "method": "Plane-wave PAW DFT in our DFT code, at the one k-point (¼, ¼, ¼) and at the film's own fixed lattice. r²SCAN found the structures, with the middle of a smooth cutoff at 330 eV in the searches and then at 540 eV. HSE06, DD-PBE0 and HISS are single points at those structures, at 510 eV. DD-PBE0 has 1/ε∞ = 0.309 of exact exchange, by the film's calculated ε∞, and HISS is a double range-separated hybrid. An even number of electrons was relaxed without spin, and then tested for a lower magnetic state in r²SCAN, but in the hybrids only at saddles with a narrow gap. \"HSE06, relaxed\" is no single point, but has each structure converged again in HSE06. At each charge DFT relaxed starting structures about the site, and for a full shell that stayed there a learned potential proposed more. The lowest form at the site was taken, which needn't be the lowest in the cell. Where hops were searched, it then settled, step by step, into any lower minimum that it reaches with its electrons kept, either over less than 0.2 eV or, if that minimum is no hop away, by a way no higher than its lowest hop. Values are for the settled form unless they say otherwise. Only forms with the H on metal were searched, and a hydroxyl beside trapped electrons may lie lower. Further electrons count as the defect's if a metal within 4.2 Å of the H has a good share of them, so their trap may be a new bond beside it. Some starts at −1 moved metals or an O by 1 to 3 Å to make room for one, and how fast such a form arises is unknown. The learned potential followed up only the first round of those starts, and only where that gave a new or lower form. A formation energy has the Fermi level at the conduction edge, counts O from ½O₂ and H from ½H₂ at rest, and has Kumagai and Oba's correction for a charge's images. A level (q/q′) is the Fermi level at which those charges tie. Levels are counted from the same method's conduction edge in the perfect cell, with its atoms at rest, so a negative one is in the gap and a positive one in the band. That edge is at Γ, from a 2×2×2 mesh. Electrons that spread over more than a quarter of the atoms are the band's, and give no value. Atoms' shares and charges, lengths and harmonic wavenumbers are r²SCAN's. A free energy adds the ideal gas and three modes for each atom that comes or goes, and no other change in the film's vibrations or edges. To see whether the glass itself had relaxed, each full shell's form was undone, with any missing O put back in the best of up to 25 holes. A form one hop away wasn't, and may include such a gain. It's the end of one of the lowest few hops, and others may end lower. In, Ga and Zn count as bonded to O within 2.65, 2.35 and 2.5 Å, and to H within 2.45, 2.2 and 2.25. A bond to O is broken or made if it passes that by 0.15 Å on both sides. Coordinates are in Å from the O, the vacant site, the H or the middle of two H.", "film's_making": "The film is modelled by 8 cubic, periodic and stoichiometric cells of 174 atoms, with no surface and no hydrogen of their own. A learned potential cooled each from a melt, at 10 K/ps from 1,900 to 700 K, at no pressure. r²SCAN relaxed the cells to zero pressure, though a cube keeps a shear stress of about 1 GPa, and aged them: it put a vacancy (neutral, and +2) or a proton at each O, or a hydride beside each metal atom, relaxed, undid that and relaxed again, and kept any form that was over 0.04 eV lower with no O–O or metal–metal bond. A wider search can still find lower ones. A sputtered or ALD film isn't made so, and its structure may differ.", "known_errors": "At 34 sites r²SCAN's search was repeated with twice the effort and another seed. Of their 60 forms, 49 kept their energy within 0.05 eV. Seven came out lower, by up to 0.4 eV (about 30% of r²SCAN's gap), and four higher, by up to 0.75. Forms in five compositions were relaxed again in cells eight times as large, in r²SCAN at the lower cutoff and with no new search. Some bare vacancies then gave their electrons to the band, and fell by 0.4 to 1.5 eV (30% of r²SCAN's gap or more), so the small cell can hold forms that a film wouldn't. They were all three neutral ones whose filled level lay within 0.3 eV of the conduction edge, three of 13 from there to 0.7, and seven of nine at +1 within 0.6, but none of 13 deeper forms. With electrons kept at the defect, 39 levels moved by 0.05 eV (root mean square; 4% of that gap), and 81 formation energies by 0.06, but 20 others, in which more than five atoms move over 0.5 Å, by 0.18 (15%). At the same structures, 16 r²SCAN levels differed in VASP by 0.04 eV, and 40 formation energies by 0.07 (root mean squares; 3 and 5% of the gap). From each method's conduction edge, 29 levels lay on average 0.57 eV higher in r²SCAN than in the RPA with G₀W₀'s edge, and 0.40 higher in HSE06 (19 and 14% of G₀W₀'s gap). DD-PBE0's and HISS's differed from the RPA's by 2 and 5% of it (root mean squares), though their gaps are 17% wider. Those tests were made before starts that rearrange the film were added at −1. With about twice the starts, that form's energy then stayed within 0.05 eV at 11 of 16 sites, fell at two, by up to 0.7 eV (about half of r²SCAN's gap), and rose at three, by up to 0.5. In cells eight times as large, 20 forms with two electrons trapped beside one H were relaxed again too. Five of the nine whose filled level lay over r²SCAN's conduction edge or within 0.3 eV of it gave them to the band, but none of 11 deeper ones. With their electrons kept, their levels moved by 0.05 eV (root mean square; 3% of r²SCAN's gap). ", "lab_check": "We found no measured thermodynamic level or formation energy of this defect in an amorphous film, so those and their trends with composition are unchecked. In crystalline ZnO, r²SCAN makes H on an O site a shallow donor, as is observed. Five of hydrogen's harmonic wavenumbers in crystalline ZnO and In₂O₃ were 5.3% from measured ones in r²SCAN (root mean square, with the stretches' anharmonicity taken out), which just misses our bar of 5%. This defect's two were 8% low and 5% high. HSE06's gap of amorphous InGaZnO₄ is 21% under measured ones, and DD-PBE0's and HISS's are 8 to 9% over.", "cell": {"atoms": "Ga60 Zn12 O102", "side_Å": 12.83, "film's_density_g/cm³": 5.2}, "site": "cell 3, site 162 (Ga3), an O that was chosen at random, apart from its cell's others", "that_O_in_the_perfect_film": {"its_metals_(and_how_many_O_each_has)": "Ga at 1.87 Å (5 O), Ga at 1.93 Å (5 O), Ga at 1.95 Å (5 O)", "Bader_charge_e": -1.34, "electron's_potential_energy_over_the_mean_at_O_eV": 0.28, "atoms_within_3.5_Å_xyz": "O 0.00 0.00 0.00; Ga 1.07 1.16 1.02; Ga -1.49 -0.01 -1.23; Ga -0.47 -1.83 0.51; O 1.02 -2.27 -0.62; O -2.27 -1.28 -0.04; O 1.31 2.31 -0.66; O 1.20 -0.13 2.47; O -2.38 1.49 -0.57; Zn 2.31 -1.05 -1.33; O -0.27 2.41 1.71; Ga -1.97 1.94 1.14; O -0.75 1.33 -2.58; Ga 1.05 1.83 -2.38; O -1.22 -1.93 2.23; O -2.09 0.65 2.47; O -1.73 -0.94 -2.82; O 2.18 0.35 -2.70"}, "cell's_gap_eV": {"r²SCAN": 2.12, "HSE06": 3.35, "DD-PBE0": 4.66, "HISS": 4.3, "HSE06, relaxed": 3.4}, "calculated_static_permittivity_in_the_correction": 11.0, "charges": [{"charge": "+1", "starting_structures": "28", "hydrogen_is": "H on metal", "hydrogen": [{"nearest_O_Å": 2.426, "its_metals": "Ga at 1.74 Å (4 O), Ga at 1.78 Å (4 O)", "Bader_charge_e": -0.49}], "from_the_chosen_site_Å": 0.51, "film's_change": {"furthest_move": "Zn by 1.26 Å", "move_over_0.5_Å": "1 Zn, 3 O and 1 Ga", "bonds_broken": "1 Ga–O and 1 Zn–O", "bonds_made": "2 Ga–O and 1 Zn–O"}, "atoms_within_3.5_Å_xyz": "H 0.00 0.00 0.00; Ga 0.93 0.91 1.16; Ga -1.52 -0.35 -0.86; O 1.18 2.08 -0.40; O 0.80 -2.30 -0.13; Ga -0.37 -2.03 1.41; O -2.00 -1.41 0.61; O 0.90 -0.66 2.30; O -0.86 1.02 -2.26; O -2.45 1.16 -0.25; Ga 0.92 1.55 -2.10; Zn 2.21 -1.33 -1.02; O -0.44 2.08 1.92; Ga -2.18 1.67 1.47; O 2.02 0.06 -2.40; O -1.87 -1.26 -2.42; O 3.34 -0.65 0.46", "H's_wavenumbers_cm⁻¹": [1474, 1008, 799], "formation_energy_eV": {"r²SCAN": 3.83, "HSE06": 3.96, "DD-PBE0": 4.58, "HISS": 4.64, "HSE06, relaxed": 4.0}, "of_which_the_images'_correction_in_r²SCAN_eV": 0.09, "to_add_for_a_free_energy_eV": {"for its O, against 0.2 bar of O₂": {"100 °C": -0.4}, "for its H, against 0.05 bar of H₂": {"100 °C": 0.32}, "note": "Those two gases can't be in equilibrium together. In H₂, water sets a far lower potential for O, which wasn't calculated."}}, {"charge": "0", "starting_structures": "9, of which 6 gave electrons to the conduction band", "hydrogen_is": "H on metal", "hydrogen": [{"nearest_O_Å": 2.547, "its_metals": "Ga at 1.65 Å (4 O), Ga at 1.95 Å (3 O)", "Bader_charge_e": -0.43}], "trapped_electrons": {"of_the_highest_filled_level": "Ga with 3 O has 21% (and gains 0.52 e), Ga with 3 O has 15% (and gains 0.35 e)", "closest_of_those_metals": "Ga–Ga at 2.59 Å, against 2.71 in the perfect film"}, "from_the_chosen_site_Å": 0.34, "film's_change": {"furthest_move": "O by 1.06 Å", "move_over_0.5_Å": "1 O and 1 Ga", "bonds_broken": "3 Ga–O"}, "trapped_electrons'_Kohn–Sham_level_eV": {"r²SCAN": -1.13, "HSE06": -1.92, "DD-PBE0": -3.12, "HISS": -2.68, "HSE06, relaxed": -1.83}, "formation_energy_eV": {"r²SCAN": 4.95, "HSE06": 4.88, "DD-PBE0": 4.98, "HISS": 5.2, "HSE06, relaxed": 4.88}}, {"charge": "−1", "starting_structures": "70, of which 32 gave electrons to the conduction band, 2 went to another place or bonding and 4 trapped their charge elsewhere in the film", "hydrogen_is": "H on metal", "hydrogen": [{"nearest_O_Å": 2.561, "its_metals": "Ga at 1.55 Å (4 O), Ga at 2.20 Å (3 O)", "Bader_charge_e": -0.41}], "trapped_electrons": {"of_the_highest_filled_level": "Ga with 3 O has 20% (and gains 0.75 e), Ga with 3 O has 15% (and gains 0.54 e)", "closest_of_those_metals": "Ga–Ga at 2.39 Å, against 2.71 in the perfect film"}, "from_the_chosen_site_Å": 0.59, "film's_change": {"furthest_move": "O by 1.41 Å", "move_over_0.5_Å": "2 O and 2 Ga", "bonds_broken": "4 Ga–O", "bonds_made": "1 Ga–O"}, "atoms_within_3.5_Å_xyz": "H 0.00 0.00 0.00; Ga 0.56 1.08 0.96; Ga -1.02 -1.94 -0.07; O 0.69 -2.35 -0.76; O 0.71 2.36 -0.88; Zn 1.88 -1.09 -1.52; O 0.58 0.01 2.59; O -0.84 2.31 1.63; O 2.96 -0.46 0.04; O -2.66 1.19 -0.70; Ga -2.71 -0.68 -1.18; O -1.24 -2.20 1.74; Ga 0.49 1.77 -2.58; Ga -2.52 1.76 1.01; O 1.95 2.26 1.34; O -1.22 1.15 -2.85; O 1.74 0.35 -2.82; O -2.64 0.36 2.22", "H's_wavenumbers_cm⁻¹": [1916, 789, 549], "trapped_electrons'_Kohn–Sham_level_eV": {"r²SCAN": -1.01, "HSE06": -1.81, "DD-PBE0": -2.98, "HISS": -2.52, "HSE06, relaxed": -1.81}, "formation_energy_eV": {"r²SCAN": 4.25, "HSE06": 3.82, "DD-PBE0": 3.35, "HISS": 3.67, "HSE06, relaxed": 3.79}, "of_which_the_images'_correction_in_r²SCAN_eV": 0.11, "to_add_for_a_free_energy_eV": {"for its O, against 0.2 bar of O₂": {"100 °C": -0.4}, "for its H, against 0.05 bar of H₂": {"100 °C": 0.32}, "note": "Those two gases can't be in equilibrium together. In H₂, water sets a far lower potential for O, which wasn't calculated."}}], "level_(+1/−1)_from_the_conduction_edge_eV": {"r²SCAN": 0.21, "HSE06": -0.07, "DD-PBE0": -0.62, "HISS": -0.49, "HSE06, relaxed": -0.11}, "stable_charge_at_the_conduction_edge,_before_any_hop": {"r²SCAN": "+1", "HSE06": "−1", "DD-PBE0": "−1", "HISS": "−1", "HSE06, relaxed": "−1"}, "those_methods_agree_on_it": false, "formation_energy_of_this_site's_vacancy_with_no_H,_before_any_settling_elsewhere,_by_charge_eV": {"+2": {"r²SCAN": 4.58, "HSE06": 4.92, "DD-PBE0": 6.1, "HISS": 6.0, "HSE06, relaxed": 4.97}, "0": {"r²SCAN": 4.35, "HSE06": 4.14, "DD-PBE0": 4.24, "HISS": 4.53, "HSE06, relaxed": 4.15}}, "energy_of_filling_it_from_H₂,_for_each_H,_with_electrons_at_the_conduction_edge_eV": {"from charge 0 to +1": {"r²SCAN": -0.52, "HSE06": -0.18, "DD-PBE0": 0.34, "HISS": 0.12, "HSE06, relaxed": -0.15}, "from charge +2 to +1": {"r²SCAN": -0.75, "HSE06": -0.96, "DD-PBE0": -1.52, "HISS": -1.36, "HSE06, relaxed": -0.97}}, "notes": ["At charge −1, the film doesn't go back once the defect is undone, but in r²SCAN stays 0.07 eV over where it began."], "note_on_the_runs": "A run of rough relaxations has up to four, with the time of all and the steps of the longest.", "run_times": ["rough r²SCAN relaxations of a search, in our DFT code, 56 runs (174 atoms): 55 to 6,517 s each on 4 vCPUs (AMD EPYC, Intel Xeon).", "relaxations with a learned potential, and not DFT, 2 runs (174 atoms): 8 s each on one shared H100.", "r²SCAN relaxation and single point, in our DFT code (174 atoms): 15 s on one H100.", "single points in HSE06, DD-PBE0, HISS, with the search for lower states, in our DFT code (174 atoms): 1,706 s on 16 vCPUs (AMD EPYC 9755).", "HSE06 relaxation and single point, in our DFT code (174 atoms): 384 s on 16 vCPUs (AMD EPYC).", "r²SCAN force constants by finite differences, in our DFT code, 3 runs (174 atoms): 313 to 383 s each on 8 vCPUs (AMD EPYC, AMD EPYC 9755).", "rough r²SCAN relaxations of a search, in our DFT code, 2 runs (174 atoms): 10 to 15 s each on one H100.", "r²SCAN relaxation and single point, in our DFT code, 4 runs (174 atoms): 173 to 634 s each on 8 vCPUs (AMD EPYC, Intel Xeon).", "single points in HSE06, DD-PBE0, HISS, with the search for lower states, in our DFT code, 3 runs (174 atoms): 42 to 139 s each on one H100.", "HSE06 relaxation and single point, in our DFT code, 3 runs (174 atoms): 24 to 58 s each on one H100.", "the molecule O₂ in each method, in our DFT code (2 atoms): 44 s on one H200.", "the molecule H₂ in each method, in our DFT code (2 atoms): 41 s on one H200.", "single points in r²SCAN, HSE06, DD-PBE0, HISS, with the search for lower states, in our DFT code (174 atoms): 124 s on one H100.", "single points in HSE06, with the search for lower states, in our DFT code (174 atoms): 39 s on one H100."]}